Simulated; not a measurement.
{"series": "Knocking atoms off bare Cu(111), then modified (added N: 3 in the cell, or 4.6 per nm²), along the normal", "what_changes": "the kicked atoms", "about": "These values are gathered from the members' own records, and the series may have further members that aren't given here. A pair of members is compared in the methods that have both. The methods disagree on it if two put it in opposite orders, each by more than any stated margin, and it's otherwise too close to tell if one is within that margin. Signs are counted likewise. A percentage is null where the mean size is within the margin. Agreement between methods doesn't show that they're right.", "quantities": [{"quantity": "the least kick that takes it off, in eV", "methods_and_checks": ["Molecular dynamics in r²SCAN in VASP, on few k-points, with each threshold found to within 3%. Where surfaces are compared, each has one site, chosen for its few bonds to the host, and beside a foreign atom if any is. It needn't be the easiest site. A group's atoms all get the same velocity, and the threshold for a recoil of just one of them could be quite different. A sample was searched again in other functionals. Three thresholds in r²SCAN were checked against electron-beam damage. A threshold's largest part is the energy to free an atom, which was checked by 24 elements' cohesive energies, without zero-point or spin–orbit terms. In r²SCAN those are a mean of 0.36 eV (6%) off, and the differences between elements 0.51 eV (25%), of which 94% have the right sign. The three thresholds meet the marks that were set beforehand, but those differences miss theirs, of 20%, so a comparison between elemental solids is rough."], "members": [{"member": "CuN from atom 50, with 12 bonds to Cu and N", "note": "Cu leaves.", "r²SCAN": 7.8}, {"member": "N from atom 62, with 4 bonds to Cu", "note": "Its own record lists doubts.", "r²SCAN": 5.27}]}, {"quantity": "the frozen removal energy, in eV", "methods_and_checks": ["In VASP, on few k-points. The energy to take the kicked atoms far away with every atom frozen, theirs and the slab's, as single points on the r²SCAN structure. The slab and the free atoms are each neutral, and each the lowest that a few starting spins led to. The other methods start from r²SCAN's electronic states, and only rVV10 has long-range dispersion. Nothing relaxes, so it's more than a desorption energy. It can't be measured."], "members": [{"member": "CuN from atom 50, with 12 bonds to Cu and N", "r²SCAN": 7.08, "r²SCAN+rVV10": 7.44, "PBEsol": 7.62, "RPBE": 5.4}, {"member": "N from atom 62, with 4 bonds to Cu", "note": "Its own record lists doubts.", "r²SCAN": 4.82, "r²SCAN+rVV10": 4.95, "PBEsol": 5.62, "RPBE": 4.35}], "agreement": {"margin": 0.1, "all methods": {"on_each_member's_sign": {"agree": 2, "disagree": 0}, "on_each_pair's_order": {"agree": 1, "disagree": 0}}, "r²SCAN+rVV10 against r²SCAN": {"on_each_member's_sign": {"agree": 2, "disagree": 0}, "on_each_pair's_order": {"agree": 1, "disagree": 0}, "mean_difference": 0.245, "mean_absolute_difference_as_percent_of_the_mean_size": 4.1, "mean_absolute_difference_in_changes_between_members_as_percent_of_their_mean_size": 10.2}, "PBEsol against r²SCAN": {"on_each_member's_sign": {"agree": 2, "disagree": 0}, "on_each_pair's_order": {"agree": 1, "disagree": 0}, "mean_difference": 0.67, "mean_absolute_difference_as_percent_of_the_mean_size": 11.3, "mean_absolute_difference_in_changes_between_members_as_percent_of_their_mean_size": 11.5}, "RPBE against r²SCAN": {"on_each_member's_sign": {"agree": 2, "disagree": 0}, "on_each_pair's_order": {"agree": 1, "disagree": 0}, "mean_difference": -1.08, "mean_absolute_difference_as_percent_of_the_mean_size": 18.1, "mean_absolute_difference_in_changes_between_members_as_percent_of_their_mean_size": 53.5}}}]}